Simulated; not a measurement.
{"formula": "MnNbO4", "space_group": "P2/c", "property": "refractive index and optical absorption", "method": {"name": "r²SCAN+U by independent particles, moved to HSE06's gap, without excitons, local fields, phonons or spin–orbit coupling", "program": "dft", "known_error": "We have no test on magnets, and in our tests on 54 other crystals with direct gaps over 1.2 eV, it missed the refractive index measured below the gap by 3% on average."}, "notes": ["The onsets share the error of HSE06's gap. In our tests on 44 magnetic insulators of 3d metals, HSE06 missed the measured gap, mostly an edge of absorption, by 0.7 eV on average, and was usually too wide.", "The remaining notes are on the crystal's structure and ground state.", "In our tests on oxides, the gap in r²SCAN with a U missed measured ones by 0.5 eV on average, and was about as often too wide as too narrow.", "r²SCAN+U can choose the wrong magnetic order, or give one to a crystal that really has none."], "caution": "Some of these results are doubtful; see the notes after them.", "structure": {"cell": {"a": 4.665, "b": 5.686, "c": 4.963, "beta": 91.63}, "sites": [["Mn", "2e", 0, 0.1595, 0.25], ["Nb", "2f", 0.5, 0.6724, 0.25], ["O", "4g", 0.2268, 0.1242, 0.5698], ["O", "4g", 0.278, 0.3861, 0.0721]], "relaxed_in": "r²SCAN+U (U = 1.7 eV on Mn)", "starting_structure": "a calculated one from the Alexandria database"}, "values": {"refractive_index_at_long_wavelengths": 2.42, "electronic_permittivity": 5.85, "refractive_index_at_589_nm": 2.72, "refractive_index_at_589_nm_by_polarisation": {"along b": 2.45, "at 25° from a": 2.71, "at 24° from c": 2.97}, "birefringence_at_long_wavelengths": 0.245, "birefringence_at_589_nm": 0.527, "abbe_number": null, "onset_of_direct_absorption_at_1_per_μm_eV": 2.08, "onset_above_band_gap_eV": 0.02, "onset_of_direct_absorption_at_10_per_μm_eV": 2.47, "direct_absorption_at_589_nm_per_μm": 1.6, "efficiency_of_an_ideal_solar_cell_0.5_μm_thick_by_direct_absorption_percent": 20.5}, "ground_state": {"method": "r²SCAN+U", "program": "dft", "energy_above_hull_meV_per_atom": 17, "magnetic_order": "antiferromagnetic"}, "notes_on_the_results": {"notes": ["Every transition is moved up by 1.26 eV, which makes the least direct gap 2.05 eV, as in HSE06. That is also its band gap.", "The transition across r²SCAN+U's least direct gap is weak: its Kane energy 2|p|²/m is 0.23 eV, as a mean over polarisations. No transition at that point up to 3.0 eV higher has a mean Kane energy of 1 eV.", "Some polarisation reaches 1 per μm at 2.05 eV, and at 2.46 eV all of them do, a spread of 0.40 eV. The first polarisation lies at 15° from c and the last along b, 90° apart.", "Up to 9 eV, the mean ε₂, smoothed by 0.1 eV, has peaks of 2.2 at 2.6 eV and 7.5 at 6.5 eV.", "Light of 589 nm lies above the direct gap, so the index there is the real part of a complex one, which we haven't tested and which can change fast with the wavelength. The mean index rises by 0.0421 from 656 to 486 nm, for an Abbe number of 40.8, which doesn't count, since the crystal absorbs at or near those wavelengths.", "Sunlight (AM1.5G) offers 13.4 mA/cm² above the band gap of 2.05 eV, of which a film 500 nm thick on a mirror, with no reflection at its front, absorbs 12.7. With only the radiative loss of a perfect absorber with that gap, a film's efficiency would be 20.5%. That is as uncertain as the absorption near the edge.", "The shift exceeds the gap that it corrects, so the strength of the absorption near the edge is uncertain. Where that absorption is strong, the index is uncertain too, even at long wavelengths. In a magnet one shift for all transitions is crude, and those within an ion's own shell, which colour many such crystals, are missing."]}, "run_times": {"this_property": ["HSE06 single point with band energies (24 atoms, 30 k-points, bands at 7 k-points, spin-polarised): 54 s on 16 vCPUs (AMD EPYC).", "r²SCAN+U single point with independent-particle optics (24 atoms, 150 k-points, 75-point k-mesh for the optics, 206 bands, k·p interpolation between the k-points, spin-polarised): 85 s on 16 vCPUs (AMD EPYC).", "r²SCAN+U single point with independent-particle optics (24 atoms, 150 k-points, 1 k-point for the optics, 70 empty bands, spin-polarised): 31 s on 16 vCPUs (AMD EPYC).", "Together these used 45 vCPU-minutes."]}}